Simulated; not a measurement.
{"material": "amorphous Ge₄₉Se₅₁", "family": "infrared chalcogenide glasses", "design": {"base": "Se", "second": "Ge", "second_percent": 49, "third": null, "third_percent": 0, "fourth": null, "fourth_percent": 0}, "nominal_atomic_percent": {"Ge": 49.0, "Se": 51.0}, "method": "One cell of this glass, which learned potentials quenched from the melt and DFT then relaxed. One cell's values scatter about the glass's. The melts were cooled under a load, which was chosen to bring six trial glasses near their measured densities. So fast a quench leaves more disorder than a real glass has, and the composition may really crystallise or unmix. VASP then calculated the cells in r²SCAN+rVV10 at one k-point, without spin. A learned potential proposes how the ions follow a strain or a field, and directions in which it slides are pinned. That can leave one cell's modulus a fifth too high. The moduli are Voigt's averages, an upper bound. Neighbours are counted within 0.4 Å of the sum of their covalent radii but not across four-membered rings, and their means are over the atoms. The mean bond length averages each kind of bond's median. The formation energy is from the elements' crystals and molecules, with no correction. The electrons' responses are plain r²SCAN's. The spectrum is of independent electrons on a finer mesh, with the empty bands raised by HSE06's shift. Tauc's line is fitted where α is 100,000 to 400,000 per cm. The index is at 1550 nm, from that spectrum alone. The index leaves out the defects' absorption, below the Tauc gap or under 0.25 eV in r²SCAN. A nearly gapless cell's index can be a fifth from the others'.", "check_against_measurements": {"summary": "Against measurements on chalcogenide films and glasses, this method's mean error, and its root-mean-square error in a change, were: density 3% low and 4% (32 cases, and 1 with no value); Young's modulus 14% low and 20% (32 cases); index 7% high and 11% (18 cases); dielectric constant κ 4% high and 24% (8 cases, and 2 with no value); Tauc gap 22% low and 29% (27 cases). Over amorphous materials of all sorts, they were 1% high and 2% for 50 bond lengths, and 1% high and 13% for 53 coordination numbers. Between like materials the Tauc gap did no better than predicting no change. There were too few cases to judge dielectric constant κ. No formation energy or thermal conductivity was compared.", "properties": {"density": {"bar": "met", "least_change_taken_as_resolved": "10%"}, "Young's modulus": {"bar": "missed, with an error in a change of 20%, against a bar of 13% and 44% for predicting no change", "least_change_taken_as_resolved": "22%"}, "refractive index": {"bar": "missed, with an error in a change of 11%, against a bar of 3.5% and 22% for predicting no change", "least_change_taken_as_resolved": "13%"}, "mean bond length": {"bar": "missed, with an error in a change of 2.7% among films, against a bar of 2% and 22% for predicting no change", "least_change_taken_as_resolved": "4%"}, "mean coordination number": {"bar": "missed, with an error in a change of 13% (15% among films), against a bar of 10% and 69% for predicting no change", "least_change_taken_as_resolved": "17%"}}, "failed": {"Tauc gap, between like materials": "an error in a change of 29%, against a bar of 9% and 24% for predicting no change"}}, "atoms_in_the_cell": {"Ge": 49, "Se": 51}, "density_g_per_cm3": 4.781, "youngs_modulus_gpa": 31.005, "mean_coordination": 3.0, "mean_bond_length_angstrom": 2.503, "formation_energy_ev_per_atom": -0.131, "static_dielectric_constant": 20.313, "refractive_index": 3.426, "tauc_gap_ev": 0.966, "bulk_modulus_gpa": 21.911, "shear_modulus_gpa": 12.263, "electronic_dielectric_constant": 10.543, "hse06_gap_between_levels_at_gamma_ev": 1.064, "failures": [], "structure_from_the_learned_potential": {"cubic_cell_side_angstrom": 13.804, "positions_angstrom": {"Ge": [[13.442, 3.576, 2.034], [11.323, 2.838, 8.753], [5.354, 8.763, 1.311], [9.22, 3.583, 7.182], [7.035, 10.18, 4.769], [13.457, 11.277, 0.659], [2.29, 4.254, 4.578], [10.118, 8.709, 5.571], [12.511, 10.427, 7.617], [0.787, 3.724, 9.538], [5.206, 6.561, 12.054], [2.503, 1.014, 3.448], [9.111, 0.782, 10.423], [2.104, 13.693, 10.057], [6.377, 6.381, 8.659], [9.849, 9.58, 9.646], [8.514, 7.851, 10.956], [5.08, 3.374, 1.476], [10.846, 0.019, 2.164], [12.007, 6.797, 0.611], [9.004, 11.07, 1.155], [2.145, 6.528, 3.522], [13.499, 0.52, 10.715], [5.545, 0.433, 9.841], [3.656, 7.434, 0.067], [10.546, 5.204, 3.503], [7.974, 1.038, 13.75], [7.49, 7.449, 1.338], [8.929, 11.382, 8.198], [8.128, 5.711, 3.017], [0.143, 8.076, 10.16], [6.093, 12.597, 6.37], [12.864, 4.622, 6.694], [1.317, 9.25, 5.952], [2.303, 12.27, 13.456], [7.069, 2.225, 4.887], [12.186, 12.833, 4.162], [2.601, 11.595, 4.564], [9.204, 7.519, 13.342], [4.497, 12.54, 0.952], [2.299, 6.211, 7.589], [6.743, 6.279, 4.992], [13.635, 1.159, 1.147], [12.266, 12.279, 9.413], [1.344, 8.246, 13.625], [4.344, 7.033, 4.692], [7.606, 4.025, 11.164], [2.595, 2.962, 12.467], [2.931, 13.287, 7.622]], "Se": [[5.504, 0.815, 0.168], [4.455, 12.955, 3.38], [6.763, 5.509, 13.483], [3.332, 1.979, 10.244], [11.754, 0.31, 13.717], [6.185, 8.432, 10.796], [2.11, 6.462, 9.92], [1.53, 13.652, 5.722], [8.433, 13.422, 2.042], [4.716, 9.224, 3.621], [3.971, 11.24, 6.744], [0.148, 6.223, 13.218], [12.366, 5.044, 9.174], [0.958, 9.882, 8.407], [8.545, 9.326, 2.98], [0.205, 3.003, 11.876], [8.279, 13.066, 11.973], [10.254, 5.398, 13.626], [4.06, 7.696, 7.04], [2.698, 3.976, 6.968], [0.413, 6.81, 6.263], [6.669, 11.666, 8.636], [13.438, 1.538, 8.451], [10.187, 13.451, 8.531], [12.248, 6.793, 2.988], [0.801, 9.365, 1.821], [7.459, 2.081, 9.25], [0.385, 12.936, 2.555], [11.401, 10.691, 11.017], [5.217, 4.778, 10.371], [10.587, 5.511, 5.92], [11.34, 11.23, 2.373], [2.087, 0.95, 0.177], [12.894, 10.155, 5.273], [8.789, 5.826, 9.678], [6.635, 4.435, 6.496], [3.593, 5.64, 1.608], [4.184, 2.864, 3.888], [0.371, 2.869, 4.295], [7.45, 3.446, 2.564], [11.168, 8.373, 8.032], [11.071, 3.088, 2.578], [11.128, 8.901, 13.747], [7.594, 8.161, 6.296], [9.519, 11.187, 5.911], [1.262, 9.617, 11.758], [9.371, 1.843, 5.549], [6.137, 10.827, 0.368], [10.676, 2.4, 11.09], [3.502, 12.222, 11.301], [4.848, 0.91, 7.385]]}}, "structure_relaxed_by_dft": {"cubic_cell_side_angstrom": 13.812, "positions_angstrom": {"Ge": [[13.582, 3.581, 1.95], [11.37, 2.801, 8.698], [5.195, 8.929, 1.43], [9.208, 3.463, 7.187], [7.072, 10.184, 4.886], [13.148, 11.274, 0.908], [2.259, 4.226, 4.574], [10.295, 8.7, 5.64], [12.652, 10.381, 7.8], [0.822, 3.676, 9.527], [4.721, 6.23, 11.736], [2.604, 1.037, 3.366], [9.24, 0.687, 10.388], [2.083, 13.614, 10.09], [6.484, 6.305, 8.668], [9.8, 9.556, 9.714], [8.311, 7.877, 10.976], [5.135, 3.76, 1.073], [10.825, 0.598, 2.342], [11.893, 6.837, 0.577], [9.262, 11.314, 1.255], [2.137, 6.549, 3.627], [13.498, 0.581, 10.855], [5.642, 0.341, 9.856], [3.699, 7.562, 0.011], [10.518, 5.221, 3.487], [8.012, 1.07, 13.653], [7.422, 7.768, 1.523], [8.96, 11.351, 8.228], [8.116, 5.824, 2.943], [0.136, 7.952, 10.361], [6.123, 12.739, 6.363], [12.894, 4.586, 6.678], [1.389, 9.214, 6.076], [2.345, 12.114, 13.357], [7.063, 2.274, 4.68], [12.114, 13.102, 4.163], [2.62, 11.652, 4.547], [8.95, 7.617, 13.384], [4.55, 12.578, 0.821], [2.289, 6.141, 7.614], [6.773, 6.252, 4.959], [13.726, 1.138, 1.13], [12.378, 12.204, 9.542], [1.343, 8.314, 0.039], [4.373, 7.05, 4.787], [7.455, 3.973, 11.209], [2.659, 2.893, 12.469], [2.923, 13.333, 7.626]], "Se": [[5.558, 0.83, 0.034], [4.484, 13.026, 3.297], [6.563, 5.465, 13.244], [3.325, 1.904, 10.262], [11.681, 0.353, 0.071], [5.955, 8.194, 10.568], [2.122, 6.302, 9.979], [1.602, 13.77, 5.677], [8.51, 13.663, 2.125], [4.784, 9.309, 3.875], [4.009, 11.31, 6.737], [0.076, 6.315, 13.229], [12.386, 5.01, 9.17], [1.06, 9.732, 8.563], [8.569, 9.422, 2.975], [0.233, 3.028, 11.898], [8.389, 13.013, 11.977], [10.044, 5.501, 13.667], [4.113, 7.604, 7.174], [2.683, 3.903, 6.948], [0.431, 6.796, 6.231], [6.681, 11.674, 8.599], [13.468, 1.435, 8.504], [10.351, 13.328, 8.544], [12.279, 6.732, 2.947], [0.544, 9.369, 2.008], [7.614, 1.81, 9.089], [0.339, 12.977, 2.591], [11.407, 10.612, 11.079], [5.376, 4.43, 9.845], [10.616, 5.432, 5.892], [11.319, 11.168, 2.739], [2.114, 0.832, 0.103], [13.047, 10.302, 5.464], [8.876, 5.805, 9.949], [6.615, 4.275, 6.264], [3.497, 5.725, 1.61], [4.135, 2.937, 3.767], [0.259, 2.895, 4.283], [7.414, 3.622, 2.39], [11.176, 8.34, 8.101], [11.044, 3.216, 2.148], [10.961, 8.933, 13.808], [7.703, 8.127, 6.27], [9.658, 11.16, 5.972], [1.167, 9.627, 11.906], [9.388, 1.822, 5.418], [6.23, 10.875, 0.441], [10.778, 2.348, 11.04], [3.601, 12.11, 11.218], [4.867, 0.948, 7.452]]}}, "run_times": ["melt and quench on a learned NEP in LAMMPS, and an anneal on PET-MAD-S 1.6, 6 runs (100 atoms): 728 to 749 s each on 4 vCPUs (Intel Xeon).", "r²SCAN+rVV10 relaxation in VASP, 6 runs (100 atoms): 637 to 1,868 s each on 16 vCPUs (AMD EPYC, Intel Xeon).", "r²SCAN response to a field in VASP, 3 runs (100 atoms): 1,366 to 2,094 s each on 16 vCPUs (AMD EPYC, Intel Xeon).", "r²SCAN+rVV10 force constants in VASP, 3 runs (100 atoms): 502 to 652 s each on 16 vCPUs (AMD EPYC).", "r²SCAN+rVV10 elastic constants in VASP, 6 runs (100 atoms): 637 to 1,465 s each on 16 vCPUs (AMD EPYC, Intel Xeon).", "HSE06 levels in VASP, 4 runs (100 atoms): 91 to 178 s each on 16 vCPUs (AMD EPYC, Intel Xeon).", "r²SCAN optical spectrum in VASP, 4 runs (100 atoms): 402 to 771 s each on 16 vCPUs (AMD EPYC, Intel Xeon).", "r²SCAN response to a field in VASP, with no result: 102 s on 16 vCPUs (Intel Xeon)."]}